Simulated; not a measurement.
{"formula": "Tl2SeO4", "space_group": "Pnma", "property": "relaxed structure and ground state", "method": {"name": "BEEF-vdW", "program": "VASP 6.6.1", "in_general": "The crystal is relaxed with density functional theory in VASP, a plane-wave PAW code, using BEEF-vdW, a nonlocal van der Waals functional that was trained on molecules, solids and surfaces, with spin. DFT starts from a learned potential's guess (PET-MAD or PET-OMat) where that lies near the starting structure, and from the starting structure too where the guess goes far. A few collinear magnetic orders are tried wherever a moment survives, and the relaxation keeps the starting symmetry unless such an order lowers it. All this is at 0 K, for perfectly ordered crystals, without zero-point energy, spin–orbit coupling or a Hubbard U. VASP gives the energies, forces and stresses, and our own optimiser moves the atoms and the cell, with the stress corrected for the finite cutoff.", "caveats": ["Spin–orbit coupling, which is left out, may narrow this gap. In our tests on 202 insulators with thallium, pooled over methods from PBE and r²SCAN to hybrids and G₀W₀, it took 0.15 eV off the gap in the median, and up to 1.0."]}, "structure": {"cell": {"a": 8.315, "b": 6.113, "c": 11.908}, "sites": [["Tl", "4c", 0.0277, 0.25, 0.2128], ["Tl", "4c", 0.32, 0.25, 0.9207], ["Se", "4c", 0.288, 0.25, 0.5683], ["O", "4c", 0.2684, 0.25, 0.4273], ["O", "4c", 0.4811, 0.25, 0.6074], ["O", "8d", 0.1976, 0.0231, 0.6173]], "relaxed_in": "BEEF-vdW", "starting_structure": "a measured one from the Crystallography Open Database", "before_relaxation": {"space_group": "Pnma", "cell": {"a": 7.938, "b": 6.084, "c": 10.965}, "sites": [["Tl", "4c", 0.0017, 0.25, 0.2162], ["Tl", "4c", 0.3283, 0.25, 0.9164], ["Se", "4c", 0.2915, 0.25, 0.5784], ["O", "4c", 0.218, 0.25, 0.4399], ["O", "4c", 0.495, 0.25, 0.5768], ["O", "8d", 0.2202, 0.032, 0.6448]]}}, "values": {"volume_Å3_per_atom": 21.62, "density_g_per_cm3": 6.05, "formation_energy_eV_per_atom": -0.863, "band_gap_eV": 3.53, "least_direct_gap_eV": 3.53, "magnetic_order": "none"}, "measured": ["Measured at 30 K: a = 7.938 Å, b = 6.084 Å and c = 10.965 Å (Journal of Solid State Chemistry 177, 1127, 2004; COD 1533173). The relaxed volume is 14.3% larger. In the measured cell, the relaxed fractional coordinates put the farthest atom 0.42 Å from its measured place."], "notes_on_the_results": {"notes": ["Relaxed Tl₂SeO₄: space group Pnma, 28 atoms in the primitive cell, 21.62 Å³ per atom, 6.05 g/cm³", "Neighbours: Tl1 has 8 O at 2.73 to 3.31 Å [1 more O at 3.83 Å]. Tl2 has 5 O (1 at 2.84, 2 at 2.88 and 2 at 3.14 Å) [2 more O at 3.46 Å]. Se has 4 O (1 at 1.67, 2 at 1.68 and 1 at 1.69 Å) [SeO₄ tetrahedron]. O1 has 1 Se at 1.69 Å and 4 Tl (1 at 2.73, 2 at 3.14 and 1 at 3.24 Å). O2 has 1 Se at 1.67 Å and 1 Tl at 2.84 Å (Se–O–Tl 157°). O3 has 1 Se at 1.68 Å and 3 Tl (1 at 2.88, 1 at 3.05 and 1 at 3.22 Å).", "The strongest bonds, judged by their lengths, form chains, and the shortest contact between those is Tl–O at 3.22 Å.", "DFT ends in this structure both from the starting structure and from a learned potential's guess.", "Formation energy: −0.863 eV per atom, from hcp Tl (space group P6_3/mmc), trigonal Se (space group P3_121) and O₂ molecules.", "Magnetism: no moments survive from a start with parallel spins.", "Band gap (BEEF-vdW): 3.53 eV, direct, at a point near k = (0.4, 0.03, 0). Spin–orbit coupling, which is left out, may narrow this gap. In our tests on 202 insulators with thallium, pooled over methods from PBE and r²SCAN to hybrids and G₀W₀, it took 0.15 eV off the gap in the median, and up to 1.0. Here k is in the reciprocal axes of the conventional cell."]}, "run_times": {"this_calculation": ["The learned potential PET-MAD, first guess at the structure, which DFT may not use (28 atoms): 12 s on 4 vCPUs (AMD EPYC).", "VASP, BEEF-vdW single point, 2 runs (28 atoms, 12 k-points, spin-polarised, light settings): 2.9 min each on 32 vCPUs (AMD EPYC).", "The learned potential PET-OMat, finite-difference Hessian to precondition DFT's relaxation, 4 runs (28 atoms): 9 to 16 s each on 4 vCPUs (AMD EPYC), summing to 53 s.", "VASP, BEEF-vdW relaxation, 4 runs (28 atoms): from 6.6 min (8 k-points, 3 steps) to 38 min (8 k-points, 22 steps) on 32 vCPUs, summing to 65 min.", "VASP, BEEF-vdW single point with band energies (28 atoms, 16 k-points, bands at 112 k-points): 22 min on 32 vCPUs (AMD EPYC).", "Together these used 50 vCPU-hours."]}}